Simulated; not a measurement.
{"formula": "Sr2MgCu3As4", "space_group": "P-4m2", "property": "Bader charges", "method": {"name": "r²SCAN, with Bader's analysis of the density", "program": "our DFT code", "known_error": "In our tests on over 100 crystals, our DFT code's and VASP's mean charges of an element differed by 0.01 e in the median, and by about 0.3 e at most, in perchlorates, where our DFT code's match a calculation with all the electrons."}, "notes": ["Sites are numbered by element in the order of the structure's list, and are given only where an element's atoms differ by 0.05 e or more.", "A Bader charge is not an oxidation state: in a salt it's usually smaller, and in an alloy it also counts how the atoms share the space.", "Our own script averages the atoms' charges, and gives any maximum of the density on a bond between two like atoms of a non-metal or metalloid to those atoms.", "Electrons between the atoms, as in an electride, count as an atom's unless the density has a maximum there."], "structure": {"cell": {"a": 4.348, "c": 10.404}, "sites": [["Sr", "2g", 0, 0.5, 0.2634], ["Mg", "1a", 0, 0, 0], ["Cu", "1b", 0.5, 0.5, 0], ["Cu", "2g", 0, 0.5, 0.6183], ["As", "1c", 0.5, 0.5, 0.5], ["As", "1d", 0, 0, 0.5], ["As", "2g", 0, 0.5, 0.8565]], "relaxed_in": "r²SCAN", "starting_structure": "a calculated one from the Alexandria database"}, "values": {"mean_charges_e": {"Sr": 1.42, "Mg": 1.6, "Cu": 0.02, "As": -1.13}, "charges_of_unlike_sites_e": {"Cu1": -0.02, "Cu2": 0.05, "As1": -0.62, "As2": -0.63, "As3": -1.64}, "mean_basin_volumes_Å3": {"Sr": 18.5, "Mg": 6.3, "Cu": 15.3, "As": 26.9}}, "ground_state": {"method": "r²SCAN", "program": "our DFT code", "energy_above_hull_meV_per_atom": 32, "magnetic_order": "none"}, "run_times": {"this_property": ["Our DFT code, r²SCAN single point with Bader charges (10 atoms, 432 k-points): 39 s on 4 vCPUs (AMD EPYC)."]}}